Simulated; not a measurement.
{"formula": "SiSe2", "space_group": "I4/mcm", "property": "self-trapping of a carrier as a small polaron", "of": {"carrier": "hole"}, "method": {"name": "r²SCAN+rVV10 supercell at one k-point, searched from several distortions in PBEsol, with the carrier's self-interaction avoided by taking its energy from an orbital of the distorted, neutral cell and its forces from a run with a twentieth of it", "program": "VASP 6.6.1, with our DFT code for the permittivities", "known_error": "In 34 cases in oxides and halides, of which only three were free holes, it agreed with measurement on whether a carrier traps itself."}, "notes": ["A starting distortion around a single atom was calculated for Se, and for no other element.", "The remaining notes are on the crystal's structure and ground state.", "The gap in r²SCAN+rVV10 is typically 20 to 30% too narrow, by our tests."], "caution": "The crystal's structure or ground state is in some doubt; see the notes after the results.", "structure": {"cell": {"a": 7.822, "c": 5.91}, "sites": [["Si", "4b", 0, 0.5, 0.25], ["Se", "8h", 0.1573, 0.6573, 0]], "relaxed_in": "r²SCAN+rVV10", "starting_structure": "a calculated one from the Materials Project"}, "values": {"trapping_energy_eV": 0.0}, "ground_state": {"method": "r²SCAN+rVV10", "program": "our DFT code", "energy_above_hull_meV_per_atom": 30, "magnetic_order": "none"}, "notes_on_the_results": {"notes": ["The supercell has 48 atoms, and its images lie 11.8 Å apart. In that cell, at one mean-value k-point, away from Γ, VASP relaxed three starting distortions with PBEsol, in which none bound the hole, and then the likeliest of them with r²SCAN+rVV10. In r²SCAN+rVV10, at that k-point, the undistorted cell's highest filled orbital is 100% on Se, counting only what lies within spheres about the atoms.", "No self-trapped hole was found. From the likeliest starting structure it spread too far to count as localised in both functionals, even when the forces that it exerts on the atoms were artificially increased. So the trapping energy is given as 0. A large polaron, wider than the cell, isn't ruled out.", "The remaining notes are on the crystal's structure and ground state.", "The crystal lies 30 meV per atom above another structure of this formula, one built by analogy with a form of SiS₂, in space group P2_1/c, whose strongest bonds, judged by their lengths, form layers."]}, "run_times": {"this_property": ["Our DFT code, r²SCAN single point, 2 runs (6 atoms): 5 s (45 k-points) and 7 s (256 k-points) on 4 vCPUs (AMD EPYC).", "Our DFT code, r²SCAN single point with band energies, 3 runs (6 atoms, 45 k-points): from 5 s (bands at 25 k-points) to 10 s (bands at 60 k-points) on 4 vCPUs (AMD EPYC), summing to 22 s.", "Our DFT code, r²SCAN DFPT Γ-point phonons, permittivity and Born charges with their ground state (6 atoms, 96 k-points, further k-points of its own for the field's response): 21 s on 16 vCPUs (Intel Xeon).", "pydefect, finite-size charge corrections, 2 runs: 2 to 3 s each on 4 vCPUs (Intel Xeon)."]}}